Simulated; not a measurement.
{"formula": "ScAu2Zn", "space_group": "P4/mmm", "property": "plasma frequency and Fermi velocity", "method": {"name": "r²SCAN", "program": "The DFT code and BoltzTraP2 26.3.1", "known_error": "In our tests on 28 metals, its plasma frequencies missed the measured ones by 13% in the median and were mostly too high, most of all in the magnets Fe and FeSn, at 1.7 and 2.6 times the measured."}, "notes": ["BoltzTraP2 interpolated the bands from 256 irreducible k-points. The sums over the Fermi surface are at 300 K, without spin–orbit coupling. The plasma frequency is Drude's, unscreened. All electrons are taken to have one mean free path λ, which isn't calculated. Correlations that make electrons heavier are left out."], "caution": "The crystal's structure or ground state is in some doubt; see the notes after the results.", "values": {"plasma_frequency_eV": 6.06, "rms_fermi_velocity_1e5_m_per_s": 7.77, "resistivity_times_mean_free_path_1e-16_ohm_m2": 11.1, "lowest_plasma_frequency_eV": 5.28, "highest_plasma_frequency_eV": 6.41, "resistivity_times_mean_free_path_along_best_axis_1e-16_ohm_m2": 10.5, "resistivity_times_mean_free_path_along_worst_axis_1e-16_ohm_m2": 12.6}, "structure": {"cell": {"a": 3.233, "c": 6.673}, "sites": [["Sc", "1a", 0, 0, 0], ["Au", "2h", 0.5, 0.5, 0.2668], ["Zn", "1b", 0, 0, 0.5]], "relaxed_in": "r²SCAN", "starting_structure": "a calculated one from the Alexandria database"}, "ground_state": {"method": "r²SCAN", "program": "dft", "energy_above_hull_meV_per_atom": 77, "magnetic_order": "none"}, "notes_on_the_results": {"notes": ["The plasma frequency is 6.41 eV in the ab plane and 5.28 along c, with a root mean square of 6.06. On their own k-mesh, these sums have 0.41 states per eV and atom at the Fermi level.", "The resistivity times λ is 10.5 × 10⁻¹⁶ Ω m² in the ab plane and 12.6 along c, with a harmonic mean of 11.1.", "The remaining notes are on the crystal's structure and ground state.", "Another structure of this formula, one from the Materials Project in space group Fm-3m, lies 47 meV per atom below the crystal."]}, "run_times": {"this_property": ["r²SCAN single point with band energies, 3 runs (4 atoms, 576 k-points): from 21 s (bands at 108 k-points) to 32 s (bands at 320 k-points) on 4 vCPUs (Intel Xeon), summing to 80 s.", "BoltzTraP2, band interpolation and Boltzmann transport, 2 runs (4 atoms, 3 bands): 11 s (108 irreducible k-points) and 11 s (256 irreducible k-points) on 4 vCPUs (AMD EPYC).", "Together these used 6.8 vCPU-minutes."]}}